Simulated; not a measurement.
{"formula": "CsYTe3O8", "space_group": "R-3", "property": "relaxed structure and ground state", "method": {"name": "PBEsol", "program": "VASP 6.6.1", "in_general": "The crystal is relaxed with density functional theory in VASP, a plane-wave PAW code, using PBEsol, a GGA functional, with spin. DFT starts from a learned potential's guess (PET-MAD or PET-OMat) where that lies near the starting structure, and from the starting structure too where the guess goes far. A few collinear magnetic orders are tried wherever a moment survives, and the relaxation keeps the starting symmetry unless such an order lowers it. All this is at 0 K, for perfectly ordered crystals, without zero-point energy, spin–orbit coupling, a Hubbard U or long-range dispersion forces. VASP gives the energies, forces and stresses, and our own optimiser moves the atoms and the cell, with the stress corrected for the finite cutoff."}, "structure": {"cell": {"a": 7.302, "c": 28.868}, "sites": [["Cs", "6c", 0, 0, 0.1426], ["Y", "3a", 0, 0, 0], ["Y", "3b", 0, 0, 0.5], ["Te", "18f", 0.0018, 0.5028, 0.9412], ["O", "6c", 0, 0, 0.261], ["O", "6c", 0, 0, 0.3808], ["O", "18f", 0.0077, 0.2494, 0.9512], ["O", "18f", 0.0417, 0.5121, 0.1226]], "relaxed_in": "PBEsol", "starting_structure": "a measured one from the Crystallography Open Database", "before_relaxation": {"space_group": "R-3", "cell": {"a": 7.377, "c": 28.933}, "sites": [["Cs", "6c", 0, 0, 0.1426], ["Y", "3a", 0, 0, 0], ["Y", "3b", 0, 0, 0.5], ["Te", "18f", 0.0017, 0.4951, 0.94], ["O", "6c", 0, 0, 0.2593], ["O", "6c", 0, 0, 0.3819], ["O", "18f", 0.0063, 0.2477, 0.9513], ["O", "18f", 0.0424, 0.5274, 0.1228]]}}, "values": {"volume_Å3_per_atom": 17.09, "density_g_per_cm3": 5.48, "formation_energy_eV_per_atom": -1.758, "band_gap_eV": 3.3, "least_direct_gap_eV": 3.35, "magnetic_order": "none"}, "measured": ["Measured at 298 K: a = 7.377 Å and c = 28.933 Å (Kim et al., Inorganic Chemistry, 2014; COD 4341956). The relaxed volume is 2.2% smaller. In the measured cell, the relaxed fractional coordinates put every atom within 0.12 Å of its measured place."], "notes_on_the_results": {"notes": ["Relaxed CsYTe₃O₈: space group R-3, 26 atoms in the primitive cell, 17.09 Å³ per atom, 5.48 g/cm³", "Neighbours: Cs has 13 O at 3.08 to 3.77 Å. Y1 has 6 O at 2.28 Å [YO₆ octahedron, angles 86 to 94°]. Y2 has 6 O at 2.24 Å [YO₆ octahedron]. Te has 4 O (2 at 1.86 to 1.90 and 2 at 2.13 to 2.14 Å, the nearest two 100° apart). O1 has 3 Te at 2.13 Å and 1 Cs at 3.42 Å. O2 has 3 Te at 2.14 Å. O3 has 1 Te at 1.90 Å, 1 Y at 2.28 Å and 1 Cs at 3.25 Å. O4 has 1 Te at 1.86 Å, 1 Y at 2.24 Å and 3 Cs (1 at 3.08, 1 at 3.64 and 1 at 3.77 Å).", "Formation energy: −1.758 eV per atom, from bcc Cs (space group Im-3m), hcp Y (space group P6_3/mmc), trigonal Te (space group P3_121) and O₂ molecules.", "Magnetism: no moments survive from a start with parallel spins.", "Band gap (PBEsol): 3.30 eV, indirect, from a point near k = (0, 0.43, 0.5) to a point near k = (0.35, 0.29, 0.51). The least direct gap is 3.35 eV, at a point near k = (0.5, −0.19, 0.08). Here k is in the reciprocal axes of the conventional cell."]}, "run_times": {"this_calculation": ["VASP, PBEsol single point, 2 runs (26 atoms): 66 s (16 k-points, spin-polarised, light settings) and 2.4 min (49 k-points) on 32 vCPUs.", "The learned potential PET-OMat, finite-difference Hessian to precondition DFT's relaxation (26 atoms): 10 s on 4 vCPUs (Intel Xeon).", "VASP, PBEsol relaxation (26 atoms, 16 k-points, 4 steps): 4.0 min on 32 vCPUs (AMD EPYC).", "VASP, PBEsol single point with band energies (26 atoms, 25 k-points, bands at 134 k-points): 5.8 min on 32 vCPUs (Intel Xeon).", "Together these used 7.1 vCPU-hours."]}}